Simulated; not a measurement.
{"formula": "C20H14CuN10O14S4", "space_group": "P-1", "property": "magnetic ordering temperature, exchange couplings and magnons", "method": {"name": "r²SCAN+rVV10 fit to collinear orders' energies, with a classical Monte Carlo", "program": "The DFT code and UppASD 6.0.2", "known_error": "Our tests had too few crystals with such spins to give its error."}, "notes": ["These values belong to the calculated collinear order, which may well not be the real one, and another order would have others.", "The couplings are from the energies of collinear orders, with the relaxed crystal held. 12 runs were made, in cells of up to 126 atoms. The k-meshes have 8 to 12 points.", "The remaining notes are on the crystal's structure and ground state.", "Without a U, the gap in r²SCAN+rVV10 of a compound with moments on an open d shell can be several times too narrow.", "r²SCAN+rVV10 can choose the wrong magnetic order, or give one to a crystal that really has none."], "caution": "Some of these results are doubtful; see the notes after them.", "values": {"curie_temperature_K": null}, "structure": {"cell": {"a": 8.895, "b": 9.128, "c": 10.327, "alpha": 65.23, "beta": 86.98, "gamma": 69.23}, "sites": [["Cu", "1a", 0, 0, 0], ["C", "2i", 0.0784, 0.3475, 0.7252], ["C", "2i", 0.0987, 0.1851, 0.7211], ["C", "2i", 0.1449, 0.463, 0.6315], ["C", "2i", 0.2007, 0.071, 0.2329], ["C", "2i", 0.1969, 0.1555, 0.6121], ["C", "2i", 0.2336, 0.424, 0.5287], ["C", "2i", 0.2623, 0.2689, 0.5186], ["C", "2i", 0.2912, 0.9668, 0.1568], ["C", "2i", 0.4508, 0.4502, 0.0488], ["C", "2i", 0.4829, 0.7724, 0.0737], ["O", "2i", 0.0544, 0.7023, 0.0697], ["O", "2i", 0.0405, 0.0748, 0.8001], ["O", "2i", 0.0702, 0.4411, 0.2046], ["O", "2i", 0.1338, 0.9296, 0.6157], ["O", "2i", 0.3131, 0.6558, 0.4652], ["O", "2i", 0.3436, 0.5324, 0.3204], ["O", "2i", 0.3823, 0.9162, 0.5952], ["N", "2i", 0.0213, 0.5956, 0.1769], ["N", "2i", 0.2295, 0.9388, 0.0609], ["N", "2i", 0.2398, 0.9876, 0.6076], ["N", "2i", 0.302, 0.5457, 0.4317], ["N", "2i", 0.3365, 0.83, 0.0118], ["H", "2i", 0.0874, 0.1688, 0.1695], ["H", "2i", 0.127, 0.5828, 0.6388], ["H", "2i", 0.1727, -0.0143, 0.3345], ["H", "2i", 0.2728, 0.1347, 0.2544], ["H", "2i", 0.3399, 0.2364, 0.4426], ["H", "2i", 0.3507, 0.5333, 0.0813], ["H", "2i", 0.4749, 0.6607, 0.8561], ["S", "2i", 0.3497, 0.3764, 0.9541], ["S", "2i", 0.4966, 0.8555, 0.1935]], "relaxed_in": "r²SCAN+rVV10", "starting_structure": "a measured one from the Crystallography Open Database"}, "ground_state": {"method": "r²SCAN+rVV10", "program": "dft", "energy_above_hull_meV_per_atom": 548, "magnetic_order": "ferromagnetic", "kind_of_order_is_decided_in_this_method": false}, "notes_on_the_results": {"notes": ["The fit is too poor for any of the figures below to be given as a value. Such a misfit comes from couplings of more than two spins, from orbitals that are filled differently in different orders, or from longer couplings than could be fitted.", "They are fitted to E = −Σ J e·e over pairs of unit vectors, so a positive J favours parallel spins. There are 3 couplings, out to 10.3 Å, which take in those of longer bonds. Of the couplings, 2 are too small to tell from none, and taken as none. The fit misses the energies by 0.00 meV per spin, where those energies span 0.01 meV per spin. The spins are Cu 1.0 μB, by the orders' net moments.", "No coupling reaches 0.01 meV, so its spins are as good as free, and there are no values.", "The remaining notes are on the crystal's structure and ground state.", "The crystal's relaxation moved far from the starting structure.", "Its volume ends 8% smaller than in the measured structure from which it began. The calculation leaves out thermal and zero-point expansion.", "The magnetic order is undecided, since the lowest states are too close to rank with confidence. The spins lie 8.9 Å or more apart and hardly couple, so they would be paramagnetic at all but the lowest temperatures."]}, "run_times": {"this_property": ["r²SCAN+rVV10 single point, 12 runs (126 atoms, spin-polarised): from 30 s to 54 s (both of those: 12 k-points) on 16 vCPUs (AMD EPYC), summing to 8.0 min."]}}